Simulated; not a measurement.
{"series": "dissociative adsorption, as the reaction changes (crystal: AlN; face: (000-1)-2×2 with metal adatoms; cover of the other sites: none; at an adatom and the nearest rest atom (bare Al and bare N))", "what_changes": "the reaction", "about": "These values are gathered from the members' own records, and the series may have further members that aren't given here. A pair of members is compared in the methods that have both. The methods disagree on it if two put it in opposite orders, each by more than any stated margin, and it's otherwise too close to tell if one is within that margin. Signs are counted likewise. A percentage is null where the mean size is within the margin. Agreement between methods doesn't show that they're right.", "quantities": [{"quantity": "the barrier from the lowest earlier minimum on the surface to the saddle, in eV", "methods_and_checks": ["Plane-wave PAW DFT on slabs in the DFT code, with no zero-point terms. A learned potential proposed the structures, r²SCAN+rVV10 converged them, and any other method is a single point on those. This sort of step missed our check against measurements. Against 3 measured activation energies of hydrides' and HCl's sticking on Si(001) and Ge(001), with zero-point terms added and the lowest of our mechanisms for each, r²SCAN+rVV10 was off by 0.33 eV on average (98% of their mean size), and too low in each. On the same structures the error was 0.26 eV (77%) in HSE06-D3(BJ), 0.21 eV (62%) in rev-vdW-DF2, 0.19 eV (57%) in RPBE. An apparent activation energy of sticking is only a rough measure of the saddle's energy from the gas. RPBE has no dispersion term, so can put a state that dispersion binds, as it does a large adsorbed molecule, far too high. The methods' agreement is therefore also counted without it."], "members": [{"member": "Al(CH₃)₃(g) → Al(CH₃)₂* + CH₃*", "note": "Its own record lists a doubt.", "r²SCAN+rVV10": 0.07, "HSE06-D3(BJ)": 0.06, "rev-vdW-DF2": 0.08, "RPBE": 0.1, "ωB97M-V": 0.07}, {"member": "AsH₃(g) → AsH₂* + H*", "note": "A path with no barrier was found."}, {"member": "B(C₂H₅)₃(g) → B(C₂H₅)₂* + C₂H₅*", "r²SCAN+rVV10": 0.47, "HSE06-D3(BJ)": 0.43, "rev-vdW-DF2": 0.47, "RPBE": 0.4, "ωB97M-V": 0.49}, {"member": "CBr₄(g) → CBr₃* + Br*", "note": "No path was found."}, {"member": "C₃H₈(g) → CH(CH₃)₂* + H*", "r²SCAN+rVV10": 1.14, "HSE06-D3(BJ)": 1.13, "rev-vdW-DF2": 1.03, "RPBE": 1.25, "ωB97M-V": 1.26}, {"member": "Ga(CH₃)₃(g) → Ga(CH₃)₂* + CH₃*", "r²SCAN+rVV10": 0.13, "HSE06-D3(BJ)": 0.15, "rev-vdW-DF2": 0.1, "RPBE": 0.07, "ωB97M-V": 0.11}, {"member": "Ga(C₂H₅)₃(g) → Ga(C₂H₅)₂* + C₂H₅*", "r²SCAN+rVV10": 0.06, "HSE06-D3(BJ)": 0.05, "rev-vdW-DF2": 0.06, "RPBE": 0.06, "ωB97M-V": 0.08}, {"member": "GaCl₃(g) → GaCl₂* + Cl*", "note": "Its own record lists a doubt. In its lowest product a fragment is also bonded to a further atom of the surface, and other members may have missed such a form. The program warned of one of its states in HSE06-D3(BJ).", "r²SCAN+rVV10": 0.65, "HSE06-D3(BJ)": 1.0, "rev-vdW-DF2": 0.37, "RPBE": 0.24}, {"member": "GeH₄(g) → GeH₃* + H*", "note": "A path with no barrier was found."}, {"member": "HCl(g) → Cl* + H*", "note": "A path with no barrier was found."}, {"member": "H₂(g) → H* + H*", "r²SCAN+rVV10": 0.39, "HSE06-D3(BJ)": 0.38, "rev-vdW-DF2": 0.31, "RPBE": 0.4, "ωB97M-V": 0.58}, {"member": "H₂O(g) → OH* + H*", "r²SCAN+rVV10": 0.05, "HSE06-D3(BJ)": 0.06, "rev-vdW-DF2": -0.03, "RPBE": 0.05, "ωB97M-V": 0.1}, {"member": "In(CH₃)₃(g) → In(CH₃)₂* + CH₃*", "note": "A path with no barrier was found."}, {"member": "NH₂N(CH₃)₂(g) → NH₂* + N(CH₃)₂*", "note": "Its own record lists a doubt.", "r²SCAN+rVV10": 1.49, "HSE06-D3(BJ)": 1.84, "rev-vdW-DF2": 1.28, "RPBE": 1.34}, {"member": "NH₃(g) → NH₂* + H*", "r²SCAN+rVV10": 0.4, "HSE06-D3(BJ)": 0.38, "rev-vdW-DF2": 0.29, "RPBE": 0.43, "ωB97M-V": 0.49}, {"member": "N₂H₄(g) → NH₂* + NH₂*", "r²SCAN+rVV10": 1.25, "HSE06-D3(BJ)": 1.56, "rev-vdW-DF2": 1.08, "RPBE": 1.17, "ωB97M-V": 1.73}, {"member": "N₂H₄(g) → N₂H₃* + H*", "r²SCAN+rVV10": 0.58, "HSE06-D3(BJ)": 0.57, "rev-vdW-DF2": 0.46, "RPBE": 0.56, "ωB97M-V": 0.69}, {"member": "PH₃(g) → PH₂* + H*", "note": "A path with no barrier was found."}, {"member": "SiH₂Cl₂(g) → SiH₂Cl* + Cl*", "note": "A path with no barrier was found."}, {"member": "SiH₄(g) → SiH₃* + H*", "note": "Its own record lists a doubt. Its reaction energy is for the product in which SiH₃ goes to the N rest atom and H to the Al adatom, and its other values are for a path on which SiH₃ goes to the Al adatom and H to the N rest atom.", "r²SCAN+rVV10": 0.19, "HSE06-D3(BJ)": 0.15, "rev-vdW-DF2": 0.13, "RPBE": 0.15, "ωB97M-V": 0.33}, {"member": "Si₂H₆(g) → SiH₃* + SiH₃*", "note": "No path was found."}, {"member": "Zn(C₂H₅)₂(g) → ZnC₂H₅* + C₂H₅*", "note": "A path with no barrier was found."}], "agreement": {"margin": 0.03, "all methods but RPBE": {"on_each_member's_sign": {"agree": 12, "disagree": 0, "too_close_to_tell": 1}, "on_each_pair's_order": {"agree": 65, "disagree": 3, "too_close_to_tell": 10}}, "all methods": {"on_each_member's_sign": {"agree": 12, "disagree": 0, "too_close_to_tell": 1}, "on_each_pair's_order": {"agree": 62, "disagree": 6, "too_close_to_tell": 10}}, "HSE06-D3(BJ) against r²SCAN+rVV10": {"on_each_member's_sign": {"agree": 13, "disagree": 0}, "on_each_pair's_order": {"agree": 73, "disagree": 0, "too_close_to_tell": 5}, "mean_difference": 0.0685, "mean_absolute_difference_as_percent_of_the_mean_size": 17.3, "mean_absolute_difference_in_changes_between_members_as_percent_of_their_mean_size": 27.0}, "rev-vdW-DF2 against r²SCAN+rVV10": {"on_each_member's_sign": {"agree": 12, "disagree": 0, "too_close_to_tell": 1}, "on_each_pair's_order": {"agree": 69, "disagree": 2, "too_close_to_tell": 7}, "mean_difference": -0.0954, "mean_absolute_difference_as_percent_of_the_mean_size": 18.3, "mean_absolute_difference_in_changes_between_members_as_percent_of_their_mean_size": 18.2}, "ωB97M-V against r²SCAN+rVV10": {"on_each_member's_sign": {"agree": 11, "disagree": 0}, "on_each_pair's_order": {"agree": 47, "disagree": 1, "too_close_to_tell": 7}, "mean_difference": 0.109, "mean_absolute_difference_as_percent_of_the_mean_size": 26.2, "mean_absolute_difference_in_changes_between_members_as_percent_of_their_mean_size": 30.5}, "RPBE against r²SCAN+rVV10": {"on_each_member's_sign": {"agree": 13, "disagree": 0}, "on_each_pair's_order": {"agree": 64, "disagree": 5, "too_close_to_tell": 9}, "mean_difference": -0.05, "mean_absolute_difference_as_percent_of_the_mean_size": 14.7, "mean_absolute_difference_in_changes_between_members_as_percent_of_their_mean_size": 22.8}}}, {"quantity": "the largest rise on the whole way from the reactants to the products, any desorption included, in eV", "methods_and_checks": ["Plane-wave PAW DFT on slabs in the DFT code, with no zero-point terms. A learned potential proposed the structures, r²SCAN+rVV10 converged them, and any other method is a single point on those. This sort of step missed our check against measurements. Against 3 measured activation energies of hydrides' and HCl's sticking on Si(001) and Ge(001), with zero-point terms added and the lowest of our mechanisms for each, r²SCAN+rVV10 was off by 0.33 eV on average (98% of their mean size), and too low in each. On the same structures the error was 0.26 eV (77%) in HSE06-D3(BJ), 0.21 eV (62%) in rev-vdW-DF2, 0.19 eV (57%) in RPBE. An apparent activation energy of sticking is only a rough measure of the saddle's energy from the gas. RPBE has no dispersion term, so can put a state that dispersion binds, as it does a large adsorbed molecule, far too high. The methods' agreement is therefore also counted without it."], "members": [{"member": "Al(CH₃)₃(g) → Al(CH₃)₂* + CH₃*", "note": "Its own record lists a doubt.", "r²SCAN+rVV10": 0.07, "HSE06-D3(BJ)": 0.06, "rev-vdW-DF2": 0.08, "RPBE": 0.1, "ωB97M-V": 0.07}, {"member": "AsH₃(g) → AsH₂* + H*", "note": "A path with no barrier was found. The rise from the adsorbed complex is unknown."}, {"member": "B(C₂H₅)₃(g) → B(C₂H₅)₂* + C₂H₅*", "r²SCAN+rVV10": 0.47, "HSE06-D3(BJ)": 0.43, "rev-vdW-DF2": 0.47, "RPBE": 0.67, "ωB97M-V": 0.49}, {"member": "CBr₄(g) → CBr₃* + Br*", "note": "No path was found."}, {"member": "C₃H₈(g) → CH(CH₃)₂* + H*", "r²SCAN+rVV10": 1.14, "HSE06-D3(BJ)": 1.13, "rev-vdW-DF2": 1.03, "RPBE": 1.25, "ωB97M-V": 1.26}, {"member": "Ga(CH₃)₃(g) → Ga(CH₃)₂* + CH₃*", "r²SCAN+rVV10": 0.13, "HSE06-D3(BJ)": 0.15, "rev-vdW-DF2": 0.1, "RPBE": 0.07, "ωB97M-V": 0.11}, {"member": "Ga(C₂H₅)₃(g) → Ga(C₂H₅)₂* + C₂H₅*", "r²SCAN+rVV10": 0.06, "HSE06-D3(BJ)": 0.05, "rev-vdW-DF2": 0.06, "RPBE": 0.06, "ωB97M-V": 0.08}, {"member": "GaCl₃(g) → GaCl₂* + Cl*", "note": "Its own record lists a doubt. In its lowest product a fragment is also bonded to a further atom of the surface, and other members may have missed such a form. The program warned of one of its states in HSE06-D3(BJ).", "r²SCAN+rVV10": 0.65, "HSE06-D3(BJ)": 1.0, "rev-vdW-DF2": 0.37, "RPBE": 0.24}, {"member": "GeH₄(g) → GeH₃* + H*", "note": "A path with no barrier was found. The rise from the adsorbed complex is unknown."}, {"member": "HCl(g) → Cl* + H*", "note": "No saddle was found.", "r²SCAN+rVV10": 0.0}, {"member": "H₂(g) → H* + H*", "r²SCAN+rVV10": 0.39, "HSE06-D3(BJ)": 0.38, "rev-vdW-DF2": 0.31, "RPBE": 0.4, "ωB97M-V": 0.58}, {"member": "H₂O(g) → OH* + H*", "r²SCAN+rVV10": 0.05, "HSE06-D3(BJ)": 0.06, "rev-vdW-DF2": 0.0, "RPBE": 0.05, "ωB97M-V": 0.1}, {"member": "In(CH₃)₃(g) → In(CH₃)₂* + CH₃*", "note": "No saddle was found. Its own record lists a doubt. Its reaction energy is for the product in which In(CH₃)₂ goes to the Al adatom and CH₃ to the N rest atom, and its other values are for a path on which In(CH₃)₂ goes to the N rest atom and CH₃ to the Al adatom.", "r²SCAN+rVV10": 0.0}, {"member": "NH₂N(CH₃)₂(g) → NH₂* + N(CH₃)₂*", "note": "Its own record lists a doubt.", "r²SCAN+rVV10": 1.49, "HSE06-D3(BJ)": 1.84, "rev-vdW-DF2": 1.28, "RPBE": 1.34}, {"member": "NH₃(g) → NH₂* + H*", "r²SCAN+rVV10": 0.4, "HSE06-D3(BJ)": 0.38, "rev-vdW-DF2": 0.29, "RPBE": 0.43, "ωB97M-V": 0.49}, {"member": "N₂H₄(g) → NH₂* + NH₂*", "r²SCAN+rVV10": 1.25, "HSE06-D3(BJ)": 1.56, "rev-vdW-DF2": 1.08, "RPBE": 1.17, "ωB97M-V": 1.73}, {"member": "N₂H₄(g) → N₂H₃* + H*", "r²SCAN+rVV10": 0.58, "HSE06-D3(BJ)": 0.57, "rev-vdW-DF2": 0.46, "RPBE": 0.56, "ωB97M-V": 0.69}, {"member": "PH₃(g) → PH₂* + H*", "note": "A path with no barrier was found. The rise from the adsorbed complex is unknown."}, {"member": "SiH₂Cl₂(g) → SiH₂Cl* + Cl*", "note": "A path with no barrier was found. The rise from the adsorbed complex is unknown."}, {"member": "SiH₄(g) → SiH₃* + H*", "note": "Its own record lists a doubt. Its reaction energy is for the product in which SiH₃ goes to the N rest atom and H to the Al adatom, and its other values are for a path on which SiH₃ goes to the Al adatom and H to the N rest atom.", "r²SCAN+rVV10": 0.19, "HSE06-D3(BJ)": 0.15, "rev-vdW-DF2": 0.13, "RPBE": 0.15, "ωB97M-V": 0.33}, {"member": "Si₂H₆(g) → SiH₃* + SiH₃*", "note": "No path was found."}, {"member": "Zn(C₂H₅)₂(g) → ZnC₂H₅* + C₂H₅*", "note": "A path with no barrier was found. The rise from the adsorbed complex is unknown."}], "agreement": {"margin": 0.03, "all methods but RPBE": {"on_each_member's_sign": {"agree": 12, "disagree": 0, "too_close_to_tell": 1}, "on_each_pair's_order": {"agree": 65, "disagree": 3, "too_close_to_tell": 10}}, "all methods": {"on_each_member's_sign": {"agree": 12, "disagree": 0, "too_close_to_tell": 1}, "on_each_pair's_order": {"agree": 62, "disagree": 7, "too_close_to_tell": 9}}, "HSE06-D3(BJ) against r²SCAN+rVV10": {"on_each_member's_sign": {"agree": 13, "disagree": 0}, "on_each_pair's_order": {"agree": 73, "disagree": 0, "too_close_to_tell": 5}, "mean_difference": 0.0685, "mean_absolute_difference_as_percent_of_the_mean_size": 17.3, "mean_absolute_difference_in_changes_between_members_as_percent_of_their_mean_size": 27.0}, "rev-vdW-DF2 against r²SCAN+rVV10": {"on_each_member's_sign": {"agree": 12, "disagree": 0, "too_close_to_tell": 1}, "on_each_pair's_order": {"agree": 69, "disagree": 2, "too_close_to_tell": 7}, "mean_difference": -0.0931, "mean_absolute_difference_as_percent_of_the_mean_size": 17.9, "mean_absolute_difference_in_changes_between_members_as_percent_of_their_mean_size": 18.4}, "ωB97M-V against r²SCAN+rVV10": {"on_each_member's_sign": {"agree": 11, "disagree": 0}, "on_each_pair's_order": {"agree": 47, "disagree": 1, "too_close_to_tell": 7}, "mean_difference": 0.109, "mean_absolute_difference_as_percent_of_the_mean_size": 26.2, "mean_absolute_difference_in_changes_between_members_as_percent_of_their_mean_size": 30.5}, "RPBE against r²SCAN+rVV10": {"on_each_member's_sign": {"agree": 13, "disagree": 0}, "on_each_pair's_order": {"agree": 65, "disagree": 6, "too_close_to_tell": 7}, "mean_difference": -0.0292, "mean_absolute_difference_as_percent_of_the_mean_size": 16.6, "mean_absolute_difference_in_changes_between_members_as_percent_of_their_mean_size": 27.2}}}, {"quantity": "the saddle's energy from the gas, in eV", "methods_and_checks": ["Plane-wave PAW DFT on slabs in the DFT code, with no zero-point terms. A learned potential proposed the structures, r²SCAN+rVV10 converged them, and any other method is a single point on those. This sort of step missed our check against measurements. Against 3 measured activation energies of hydrides' and HCl's sticking on Si(001) and Ge(001), with zero-point terms added and the lowest of our mechanisms for each, r²SCAN+rVV10 was off by 0.33 eV on average (98% of their mean size), and too low in each. On the same structures the error was 0.26 eV (77%) in HSE06-D3(BJ), 0.21 eV (62%) in rev-vdW-DF2, 0.19 eV (57%) in RPBE. An apparent activation energy of sticking is only a rough measure of the saddle's energy from the gas. RPBE has no dispersion term, so can put a state that dispersion binds, as it does a large adsorbed molecule, far too high. The methods' agreement is therefore also counted without it."], "members": [{"member": "Al(CH₃)₃(g) → Al(CH₃)₂* + CH₃*", "note": "Its own record lists a doubt.", "r²SCAN+rVV10": -3.49, "HSE06-D3(BJ)": -3.83, "rev-vdW-DF2": -3.05, "RPBE": -1.97, "ωB97M-V": -3.6}, {"member": "AsH₃(g) → AsH₂* + H*", "note": "A path with no barrier was found."}, {"member": "B(C₂H₅)₃(g) → B(C₂H₅)₂* + C₂H₅*", "r²SCAN+rVV10": -1.18, "HSE06-D3(BJ)": -1.55, "rev-vdW-DF2": -0.88, "RPBE": 0.67, "ωB97M-V": -1.33}, {"member": "CBr₄(g) → CBr₃* + Br*", "note": "No path was found."}, {"member": "C₃H₈(g) → CH(CH₃)₂* + H*", "r²SCAN+rVV10": 0.46, "HSE06-D3(BJ)": 0.36, "rev-vdW-DF2": 0.5, "RPBE": 1.24, "ωB97M-V": 0.54}, {"member": "Ga(CH₃)₃(g) → Ga(CH₃)₂* + CH₃*", "r²SCAN+rVV10": -2.8, "HSE06-D3(BJ)": -3.08, "rev-vdW-DF2": -2.39, "RPBE": -1.32, "ωB97M-V": -2.91}, {"member": "Ga(C₂H₅)₃(g) → Ga(C₂H₅)₂* + C₂H₅*", "r²SCAN+rVV10": -2.96, "HSE06-D3(BJ)": -3.33, "rev-vdW-DF2": -2.47, "RPBE": -1.13, "ωB97M-V": -3.05}, {"member": "GaCl₃(g) → GaCl₂* + Cl*", "note": "Its own record lists a doubt. In its lowest product a fragment is also bonded to a further atom of the surface, and other members may have missed such a form. The program warned of one of its states in HSE06-D3(BJ).", "r²SCAN+rVV10": -4.66, "HSE06-D3(BJ)": -4.68, "rev-vdW-DF2": -4.5, "RPBE": -3.66}, {"member": "GeH₄(g) → GeH₃* + H*", "note": "A path with no barrier was found."}, {"member": "HCl(g) → Cl* + H*", "note": "A path with no barrier was found."}, {"member": "H₂(g) → H* + H*", "r²SCAN+rVV10": 0.19, "HSE06-D3(BJ)": 0.13, "rev-vdW-DF2": 0.19, "RPBE": 0.36, "ωB97M-V": 0.36}, {"member": "H₂O(g) → OH* + H*", "r²SCAN+rVV10": -1.46, "HSE06-D3(BJ)": -1.43, "rev-vdW-DF2": -1.34, "RPBE": -0.96, "ωB97M-V": -1.42}, {"member": "In(CH₃)₃(g) → In(CH₃)₂* + CH₃*", "note": "A path with no barrier was found."}, {"member": "NH₂N(CH₃)₂(g) → NH₂* + N(CH₃)₂*", "note": "Its own record lists a doubt.", "r²SCAN+rVV10": -1.01, "HSE06-D3(BJ)": -0.71, "rev-vdW-DF2": -0.97, "RPBE": -0.22}, {"member": "NH₃(g) → NH₂* + H*", "r²SCAN+rVV10": -1.5, "HSE06-D3(BJ)": -1.52, "rev-vdW-DF2": -1.42, "RPBE": -0.99, "ωB97M-V": -1.4}, {"member": "N₂H₄(g) → NH₂* + NH₂*", "r²SCAN+rVV10": -0.99, "HSE06-D3(BJ)": -0.68, "rev-vdW-DF2": -0.94, "RPBE": -0.37, "ωB97M-V": -0.51}, {"member": "N₂H₄(g) → N₂H₃* + H*", "r²SCAN+rVV10": -1.66, "HSE06-D3(BJ)": -1.67, "rev-vdW-DF2": -1.56, "RPBE": -0.98, "ωB97M-V": -1.55}, {"member": "PH₃(g) → PH₂* + H*", "note": "A path with no barrier was found."}, {"member": "SiH₂Cl₂(g) → SiH₂Cl* + Cl*", "note": "A path with no barrier was found."}, {"member": "SiH₄(g) → SiH₃* + H*", "note": "Its own record lists a doubt. Its reaction energy is for the product in which SiH₃ goes to the N rest atom and H to the Al adatom, and its other values are for a path on which SiH₃ goes to the Al adatom and H to the N rest atom.", "r²SCAN+rVV10": -0.47, "HSE06-D3(BJ)": -0.65, "rev-vdW-DF2": -0.42, "RPBE": -0.02, "ωB97M-V": -0.35}, {"member": "Si₂H₆(g) → SiH₃* + SiH₃*", "note": "No path was found."}, {"member": "Zn(C₂H₅)₂(g) → ZnC₂H₅* + C₂H₅*", "note": "A path with no barrier was found."}], "agreement": {"margin": 0.03, "all methods but RPBE": {"on_each_member's_sign": {"agree": 13, "disagree": 0}, "on_each_pair's_order": {"agree": 71, "disagree": 3, "too_close_to_tell": 4}}, "all methods": {"on_each_member's_sign": {"agree": 11, "disagree": 1, "too_close_to_tell": 1}, "on_each_pair's_order": {"agree": 66, "disagree": 6, "too_close_to_tell": 6}}, "HSE06-D3(BJ) against r²SCAN+rVV10": {"on_each_member's_sign": {"agree": 13, "disagree": 0}, "on_each_pair's_order": {"agree": 74, "disagree": 1, "too_close_to_tell": 3}, "mean_difference": -0.0854, "mean_absolute_difference_as_percent_of_the_mean_size": 10.5, "mean_absolute_difference_in_changes_between_members_as_percent_of_their_mean_size": 15.3}, "rev-vdW-DF2 against r²SCAN+rVV10": {"on_each_member's_sign": {"agree": 13, "disagree": 0}, "on_each_pair's_order": {"agree": 75, "disagree": 2, "too_close_to_tell": 1}, "mean_difference": 0.175, "mean_absolute_difference_as_percent_of_the_mean_size": 10.0, "mean_absolute_difference_in_changes_between_members_as_percent_of_their_mean_size": 11.2}, "ωB97M-V against r²SCAN+rVV10": {"on_each_member's_sign": {"agree": 11, "disagree": 0}, "on_each_pair's_order": {"agree": 54, "disagree": 0, "too_close_to_tell": 1}, "mean_difference": 0.0582, "mean_absolute_difference_as_percent_of_the_mean_size": 9.1, "mean_absolute_difference_in_changes_between_members_as_percent_of_their_mean_size": 13.2}, "RPBE against r²SCAN+rVV10": {"on_each_member's_sign": {"agree": 11, "disagree": 1, "too_close_to_tell": 1}, "on_each_pair's_order": {"agree": 69, "disagree": 5, "too_close_to_tell": 4}, "mean_difference": 0.937, "mean_absolute_difference_as_percent_of_the_mean_size": 53.4, "mean_absolute_difference_in_changes_between_members_as_percent_of_their_mean_size": 37.6}}}, {"quantity": "the adsorption energy, in eV", "methods_and_checks": ["Plane-wave PAW DFT on slabs in the DFT code, with no zero-point terms. A learned potential proposed the structures, r²SCAN+rVV10 converged them, and any other method is a single point on those. This sort of step missed our check against measurements. Against 3 measured activation energies of hydrides' and HCl's sticking on Si(001) and Ge(001), with zero-point terms added and the lowest of our mechanisms for each, r²SCAN+rVV10 was off by 0.33 eV on average (98% of their mean size), and too low in each. On the same structures the error was 0.26 eV (77%) in HSE06-D3(BJ), 0.21 eV (62%) in rev-vdW-DF2, 0.19 eV (57%) in RPBE. An apparent activation energy of sticking is only a rough measure of the saddle's energy from the gas. RPBE has no dispersion term, so can put a state that dispersion binds, as it does a large adsorbed molecule, far too high. The methods' agreement is therefore also counted without it."], "members": [{"member": "Al(CH₃)₃(g) → Al(CH₃)₂* + CH₃*", "note": "Its own record lists a doubt.", "r²SCAN+rVV10": -3.57, "HSE06-D3(BJ)": -3.89, "rev-vdW-DF2": -3.13, "RPBE": -2.07, "ωB97M-V": -3.67}, {"member": "AsH₃(g) → AsH₂* + H*", "r²SCAN+rVV10": -0.93, "HSE06-D3(BJ)": -1.07, "rev-vdW-DF2": -0.77, "RPBE": -0.53, "ωB97M-V": -0.9}, {"member": "B(C₂H₅)₃(g) → B(C₂H₅)₂* + C₂H₅*", "r²SCAN+rVV10": -1.66, "HSE06-D3(BJ)": -1.98, "rev-vdW-DF2": -1.35, "RPBE": 0.26, "ωB97M-V": -1.82}, {"member": "C₃H₈(g) → CH(CH₃)₂* + H*", "r²SCAN+rVV10": -0.67, "HSE06-D3(BJ)": -0.78, "rev-vdW-DF2": -0.52, "RPBE": -0.01, "ωB97M-V": -0.72}, {"member": "Ga(CH₃)₃(g) → Ga(CH₃)₂* + CH₃*", "r²SCAN+rVV10": -2.92, "HSE06-D3(BJ)": -3.23, "rev-vdW-DF2": -2.49, "RPBE": -1.39, "ωB97M-V": -3.02}, {"member": "Ga(C₂H₅)₃(g) → Ga(C₂H₅)₂* + C₂H₅*", "r²SCAN+rVV10": -3.02, "HSE06-D3(BJ)": -3.39, "rev-vdW-DF2": -2.52, "RPBE": -1.18, "ωB97M-V": -3.13}, {"member": "GaCl₃(g) → GaCl₂* + Cl*", "note": "Its own record lists a doubt. In its lowest product a fragment is also bonded to a further atom of the surface, and other members may have missed such a form.", "r²SCAN+rVV10": -5.31, "HSE06-D3(BJ)": -5.67, "rev-vdW-DF2": -4.87, "RPBE": -3.9}, {"member": "GeH₄(g) → GeH₃* + H*", "note": "Its own record lists a doubt.", "r²SCAN+rVV10": -0.61, "HSE06-D3(BJ)": -0.75, "rev-vdW-DF2": -0.52, "RPBE": -0.16, "ωB97M-V": -0.64}, {"member": "H₂(g) → H* + H*", "r²SCAN+rVV10": -0.2, "HSE06-D3(BJ)": -0.25, "rev-vdW-DF2": -0.12, "RPBE": -0.04, "ωB97M-V": -0.22}, {"member": "H₂O(g) → OH* + H*", "r²SCAN+rVV10": -1.51, "HSE06-D3(BJ)": -1.49, "rev-vdW-DF2": -1.31, "RPBE": -1.01, "ωB97M-V": -1.52}, {"member": "NH₂N(CH₃)₂(g) → NH₂* + N(CH₃)₂*", "note": "Its own record lists a doubt.", "r²SCAN+rVV10": -2.5, "HSE06-D3(BJ)": -2.55, "rev-vdW-DF2": -2.25, "RPBE": -1.56}, {"member": "NH₃(g) → NH₂* + H*", "r²SCAN+rVV10": -1.9, "HSE06-D3(BJ)": -1.91, "rev-vdW-DF2": -1.71, "RPBE": -1.43, "ωB97M-V": -1.9}, {"member": "N₂H₄(g) → NH₂* + NH₂*", "r²SCAN+rVV10": -2.24, "HSE06-D3(BJ)": -2.24, "rev-vdW-DF2": -2.01, "RPBE": -1.54, "ωB97M-V": -2.25}, {"member": "N₂H₄(g) → N₂H₃* + H*", "r²SCAN+rVV10": -2.25, "HSE06-D3(BJ)": -2.25, "rev-vdW-DF2": -2.02, "RPBE": -1.54, "ωB97M-V": -2.25}, {"member": "PH₃(g) → PH₂* + H*", "r²SCAN+rVV10": -1.18, "HSE06-D3(BJ)": -1.32, "rev-vdW-DF2": -1.05, "RPBE": -0.67, "ωB97M-V": -1.08}, {"member": "SiH₂Cl₂(g) → SiH₂Cl* + Cl*", "r²SCAN+rVV10": -1.17, "HSE06-D3(BJ)": -1.45, "rev-vdW-DF2": -1.06, "RPBE": -0.39, "ωB97M-V": -1.26}, {"member": "SiH₄(g) → SiH₃* + H*", "note": "Its own record lists a doubt. Its reaction energy is for the product in which SiH₃ goes to the N rest atom and H to the Al adatom, and its other values are for a path on which SiH₃ goes to the Al adatom and H to the N rest atom.", "r²SCAN+rVV10": -0.66, "HSE06-D3(BJ)": -0.8, "rev-vdW-DF2": -0.55, "RPBE": -0.17, "ωB97M-V": -0.68}, {"member": "Zn(C₂H₅)₂(g) → ZnC₂H₅* + C₂H₅*", "r²SCAN+rVV10": -2.43, "HSE06-D3(BJ)": -2.72, "rev-vdW-DF2": -1.96, "RPBE": -1.06, "ωB97M-V": -2.52}], "agreement": {"margin": 0.03, "all methods but RPBE": {"on_each_member's_sign": {"agree": 18, "disagree": 0}, "on_each_pair's_order": {"agree": 143, "disagree": 4, "too_close_to_tell": 6}}, "all methods": {"on_each_member's_sign": {"agree": 16, "disagree": 1, "too_close_to_tell": 1}, "on_each_pair's_order": {"agree": 122, "disagree": 26, "too_close_to_tell": 5}}, "HSE06-D3(BJ) against r²SCAN+rVV10": {"on_each_member's_sign": {"agree": 18, "disagree": 0}, "on_each_pair's_order": {"agree": 147, "disagree": 2, "too_close_to_tell": 4}, "mean_difference": -0.167, "mean_absolute_difference_as_percent_of_the_mean_size": 8.8, "mean_absolute_difference_in_changes_between_members_as_percent_of_their_mean_size": 11.3}, "rev-vdW-DF2 against r²SCAN+rVV10": {"on_each_member's_sign": {"agree": 18, "disagree": 0}, "on_each_pair's_order": {"agree": 145, "disagree": 2, "too_close_to_tell": 6}, "mean_difference": 0.251, "mean_absolute_difference_as_percent_of_the_mean_size": 13.0, "mean_absolute_difference_in_changes_between_members_as_percent_of_their_mean_size": 11.6}, "ωB97M-V against r²SCAN+rVV10": {"on_each_member's_sign": {"agree": 16, "disagree": 0}, "on_each_pair's_order": {"agree": 117, "disagree": 0, "too_close_to_tell": 3}, "mean_difference": -0.0413, "mean_absolute_difference_as_percent_of_the_mean_size": 3.4, "mean_absolute_difference_in_changes_between_members_as_percent_of_their_mean_size": 6.3}, "RPBE against r²SCAN+rVV10": {"on_each_member's_sign": {"agree": 16, "disagree": 1, "too_close_to_tell": 1}, "on_each_pair's_order": {"agree": 124, "disagree": 22, "too_close_to_tell": 7}, "mean_difference": 0.908, "mean_absolute_difference_as_percent_of_the_mean_size": 47.0, "mean_absolute_difference_in_changes_between_members_as_percent_of_their_mean_size": 43.1}}}, {"quantity": "the reaction energy, in eV", "methods_and_checks": ["Plane-wave PAW DFT on slabs in the DFT code, with no zero-point terms. A learned potential proposed the structures, r²SCAN+rVV10 converged them, and any other method is a single point on those. This sort of step missed our check against measurements. Against 3 measured activation energies of hydrides' and HCl's sticking on Si(001) and Ge(001), with zero-point terms added and the lowest of our mechanisms for each, r²SCAN+rVV10 was off by 0.33 eV on average (98% of their mean size), and too low in each. On the same structures the error was 0.26 eV (77%) in HSE06-D3(BJ), 0.21 eV (62%) in rev-vdW-DF2, 0.19 eV (57%) in RPBE. An apparent activation energy of sticking is only a rough measure of the saddle's energy from the gas. RPBE has no dispersion term, so can put a state that dispersion binds, as it does a large adsorbed molecule, far too high. The methods' agreement is therefore also counted without it."], "members": [{"member": "Al(CH₃)₃(g) → Al(CH₃)₂* + CH₃*", "note": "Other bonds changed too, so its value isn't this step's."}, {"member": "AsH₃(g) → AsH₂* + H*", "r²SCAN+rVV10": -3.14, "HSE06-D3(BJ)": -3.39, "rev-vdW-DF2": -2.92, "RPBE": -2.74, "ωB97M-V": -3.23}, {"member": "B(C₂H₅)₃(g) → B(C₂H₅)₂* + C₂H₅*", "r²SCAN+rVV10": -3.23, "HSE06-D3(BJ)": -3.6, "rev-vdW-DF2": -2.93, "RPBE": -1.66, "ωB97M-V": -3.5}, {"member": "CBr₄(g) → CBr₃* + Br*", "note": "Its own record says why its value may be off, so it's left out here."}, {"member": "C₃H₈(g) → CH(CH₃)₂* + H*", "r²SCAN+rVV10": -2.35, "HSE06-D3(BJ)": -2.55, "rev-vdW-DF2": -2.2, "RPBE": -1.77, "ωB97M-V": -2.51}, {"member": "Ga(CH₃)₃(g) → Ga(CH₃)₂* + CH₃*", "r²SCAN+rVV10": -3.53, "HSE06-D3(BJ)": -3.88, "rev-vdW-DF2": -3.18, "RPBE": -2.32, "ωB97M-V": -3.75}, {"member": "Ga(C₂H₅)₃(g) → Ga(C₂H₅)₂* + C₂H₅*", "r²SCAN+rVV10": -3.93, "HSE06-D3(BJ)": -4.36, "rev-vdW-DF2": -3.5, "RPBE": -2.34, "ωB97M-V": -4.18}, {"member": "GaCl₃(g) → GaCl₂* + Cl*", "note": "Its own record lists a doubt. In its lowest product a fragment is also bonded to a further atom of the surface, and other members may have missed such a form.", "r²SCAN+rVV10": -5.66, "HSE06-D3(BJ)": -6.09, "rev-vdW-DF2": -5.16, "RPBE": -4.44}, {"member": "GeH₄(g) → GeH₃* + H*", "note": "Its own record lists a doubt.", "r²SCAN+rVV10": -2.88, "HSE06-D3(BJ)": -3.12, "rev-vdW-DF2": -2.71, "RPBE": -2.54, "ωB97M-V": -2.95}, {"member": "HCl(g) → Cl* + H*", "r²SCAN+rVV10": -4.27, "HSE06-D3(BJ)": -4.39, "rev-vdW-DF2": -3.98, "RPBE": -3.81, "ωB97M-V": -4.34}, {"member": "H₂(g) → H* + H*", "r²SCAN+rVV10": -2.57, "HSE06-D3(BJ)": -2.73, "rev-vdW-DF2": -2.39, "RPBE": -2.34, "ωB97M-V": -2.71}, {"member": "H₂O(g) → OH* + H*", "r²SCAN+rVV10": -3.79, "HSE06-D3(BJ)": -3.81, "rev-vdW-DF2": -3.54, "RPBE": -3.33, "ωB97M-V": -3.85}, {"member": "In(CH₃)₃(g) → In(CH₃)₂* + CH₃*", "note": "Its own record says why its value may be off, so it's left out here."}, {"member": "NH₂N(CH₃)₂(g) → NH₂* + N(CH₃)₂*", "note": "Its own record lists a doubt.", "r²SCAN+rVV10": -2.89, "HSE06-D3(BJ)": -3.05, "rev-vdW-DF2": -2.7, "RPBE": -2.11}, {"member": "NH₃(g) → NH₂* + H*", "r²SCAN+rVV10": -3.17, "HSE06-D3(BJ)": -3.24, "rev-vdW-DF2": -2.95, "RPBE": -2.73, "ωB97M-V": -3.27}, {"member": "N₂H₄(g) → NH₂* + NH₂*", "r²SCAN+rVV10": -3.25, "HSE06-D3(BJ)": -3.28, "rev-vdW-DF2": -3.03, "RPBE": -2.51, "ωB97M-V": -3.35}, {"member": "N₂H₄(g) → N₂H₃* + H*", "r²SCAN+rVV10": -3.15, "HSE06-D3(BJ)": -3.24, "rev-vdW-DF2": -2.93, "RPBE": -2.6, "ωB97M-V": -3.24}, {"member": "PH₃(g) → PH₂* + H*", "r²SCAN+rVV10": -3.02, "HSE06-D3(BJ)": -3.24, "rev-vdW-DF2": -2.81, "RPBE": -2.64, "ωB97M-V": -3.08}, {"member": "SiH₂Cl₂(g) → SiH₂Cl* + Cl*", "r²SCAN+rVV10": -4.37, "HSE06-D3(BJ)": -4.77, "rev-vdW-DF2": -4.04, "RPBE": -3.28, "ωB97M-V": -4.62}, {"member": "SiH₄(g) → SiH₃* + H*", "note": "Its own record lists a doubt. In RPBE another of its products lies lower. Its reaction energy is for the product in which SiH₃ goes to the N rest atom and H to the Al adatom, and its other values are for a path on which SiH₃ goes to the Al adatom and H to the N rest atom.", "r²SCAN+rVV10": -3.06, "HSE06-D3(BJ)": -3.36, "rev-vdW-DF2": -2.85, "RPBE": -2.27, "ωB97M-V": -3.28}, {"member": "Si₂H₆(g) → SiH₃* + SiH₃*", "r²SCAN+rVV10": -3.22, "HSE06-D3(BJ)": -3.62, "rev-vdW-DF2": -3.03, "RPBE": -2.34, "ωB97M-V": -3.46}, {"member": "Zn(C₂H₅)₂(g) → ZnC₂H₅* + C₂H₅*", "r²SCAN+rVV10": -3.87, "HSE06-D3(BJ)": -4.18, "rev-vdW-DF2": -3.43, "RPBE": -2.54, "ωB97M-V": -4.02}], "agreement": {"margin": 0.03, "all methods but RPBE": {"on_each_member's_sign": {"agree": 19, "disagree": 0}, "on_each_pair's_order": {"agree": 150, "disagree": 11, "too_close_to_tell": 10}}, "all methods": {"on_each_member's_sign": {"agree": 19, "disagree": 0}, "on_each_pair's_order": {"agree": 104, "disagree": 53, "too_close_to_tell": 14}}, "HSE06-D3(BJ) against r²SCAN+rVV10": {"on_each_member's_sign": {"agree": 19, "disagree": 0}, "on_each_pair's_order": {"agree": 155, "disagree": 5, "too_close_to_tell": 11}, "mean_difference": -0.239, "mean_absolute_difference_as_percent_of_the_mean_size": 7.0, "mean_absolute_difference_in_changes_between_members_as_percent_of_their_mean_size": 20.0}, "rev-vdW-DF2 against r²SCAN+rVV10": {"on_each_member's_sign": {"agree": 19, "disagree": 0}, "on_each_pair's_order": {"agree": 159, "disagree": 2, "too_close_to_tell": 10}, "mean_difference": 0.267, "mean_absolute_difference_as_percent_of_the_mean_size": 7.8, "mean_absolute_difference_in_changes_between_members_as_percent_of_their_mean_size": 13.6}, "ωB97M-V against r²SCAN+rVV10": {"on_each_member's_sign": {"agree": 17, "disagree": 0}, "on_each_pair's_order": {"agree": 127, "disagree": 2, "too_close_to_tell": 7}, "mean_difference": -0.149, "mean_absolute_difference_as_percent_of_the_mean_size": 4.5, "mean_absolute_difference_in_changes_between_members_as_percent_of_their_mean_size": 14.0}, "RPBE against r²SCAN+rVV10": {"on_each_member's_sign": {"agree": 19, "disagree": 0}, "on_each_pair's_order": {"agree": 111, "disagree": 44, "too_close_to_tell": 16}, "mean_difference": 0.792, "mean_absolute_difference_as_percent_of_the_mean_size": 23.0, "mean_absolute_difference_in_changes_between_members_as_percent_of_their_mean_size": 61.0}}}]}